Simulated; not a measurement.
{"formula": "C6H18Cl4P2Si", "space_group": "P2_1/c", "property": "band gap", "method": {"name": "HSE06, without phonons or spin–orbit coupling, but for the values that name the coupling", "program": "dft", "known_error": "In our tests on crystals of molecules or rare-gas atoms, HSE06's gap was 2 to 4.6 eV narrower than our G₀W₀'s and 3.8 narrower than one measured band gap, though 0.3 above one edge of absorption."}, "notes": ["Coordinates of k are in the reciprocal axes of the conventional cell."], "values": {"band_gap_eV": 5.55, "gap_type": "direct", "valence_top_at": "zone-boundary point k = (0, 0.5, 0)", "conduction_bottom_at": "zone-boundary point k = (0, 0.5, 0)", "least_direct_gap_eV": 5.55, "band_gap_with_spin_orbit_eV": 5.54}, "structure": {"cell": {"a": 6.467, "b": 8.185, "c": 12.97, "beta": 101.86}, "sites": [["Si", "2a", 0, 0, 0], ["C", "4e", -0.0018, 0.1367, 0.635], ["C", "4e", 0.3328, 0.1476, 0.2284], ["C", "4e", 0.3573, 0.1766, 0.5379], ["P", "4e", 0.1791, 0.2125, 0.1029], ["H", "4e", 0.0756, 0.6839, 0.8028], ["H", "4e", 0.0864, 0.0259, 0.6625], ["H", "4e", 0.1222, 0.6109, 0.935], ["H", "4e", 0.2302, 0.0786, 0.2695], ["H", "4e", 0.2728, 0.1417, 0.4594], ["H", "4e", 0.3943, 0.2546, 0.275], ["H", "4e", 0.4124, 0.0672, 0.5837], ["H", "4e", 0.4624, 0.0702, 0.216], ["H", "4e", 0.4903, 0.2541, 0.5303], ["Cl", "4e", 0.1845, 0.6928, 0.6039], ["Cl", "4e", 0.2344, 0.5036, 0.3961]], "relaxed_in": "r²SCAN+rVV10", "starting_structure": "a measured one from the Crystallography Open Database"}, "ground_state": {"method": "r²SCAN+rVV10", "program": "dft", "energy_above_hull_meV_per_atom": 3, "band_gap_eV": 4.73, "magnetic_order": "none"}, "notes_on_the_results": {"notes": ["The gap with spin–orbit coupling is HSE06's, less the 0.01 eV that the coupling takes from the gap in r²SCAN on this structure."]}, "run_times": {"this_property": ["HSE06 single point with band energies (62 atoms, 12 k-points, bands at 9 k-points): 35 s on 32 vCPUs (AMD EPYC).", "r²SCAN single point, 2 runs (62 atoms): 7 s (16 k-points) and 11 s (75 k-points) on 16 vCPUs (AMD EPYC).", "r²SCAN single point with band energies, 3 runs (62 atoms, 16 k-points): from 20 s (bands at 47 k-points) to 21 s (bands at 57 k-points) on 16 vCPUs (AMD EPYC), summing to 62 s.", "r²SCAN+SOC single point with band energies (62 atoms, 16 k-points, with a search for the band edges over many further k-points): 25 s on 16 vCPUs (AMD EPYC).", "Together these used 47 vCPU-minutes.", "Of these, the runs added for a study of the band edges with spin–orbit coupling (methods run: r²SCAN, r²SCAN+SOC) used 28 vCPU-minutes.", "A calculation may also rest on runs that weren't added for it."]}}